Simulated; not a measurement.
{"formula": "BaAg2GeSe4", "space_group": "I222", "property": "point defect", "of": {"defect": "K on Ba's site"}, "method": {"name": "HSE06 supercell at one k-point, with the atoms held where r²SCAN+rVV10 left them after a search in PBEsol, and corrected for its size", "program": "VASP 6.6.1, with our DFT code for the band gap and the permittivities, and pydefect 0.10.1 for the correction", "known_error": "Only two deep acceptors' levels were checked, which were 0.06 and 0.13 eV deeper than measured."}, "notes": ["Only the nearest neighbours are listed, so longer bonds may be left out.", "A shallow level's depth isn't the hybrid's own, since the model takes its mass and permittivity from the study in r²SCAN.", "The remaining notes are on the crystal's structure and ground state.", "r²SCAN+rVV10 puts Cu's and Ag's filled d levels too high, so such a compound's gap is typically 0.6 to 1.1 eV too narrow, and can close."], "caution": "Some of these results are doubtful; see the notes after them.", "structure": {"cell": {"a": 7.05, "b": 7.276, "c": 8.221}, "sites": [["Ag", "4i", 0, 0, 0.3148], ["Ba", "2b", 0.5, 0, 0], ["Ge", "2d", 0, 0.5, 0], ["Se", "8k", 0.1927, 0.3081, 0.8377]], "relaxed_in": "r²SCAN+rVV10", "starting_structure": "a measured one from the Crystallography Open Database"}, "values": {"host_band_gap_eV": 0.92, "stable_charges": [0, -1], "transition_levels": [{"charges": "0/-1", "above_valence_band_eV": 0.04, "below_conduction_band_eV": 0.89, "kind": "shallow acceptor"}]}, "ground_state": {"method": "r²SCAN+rVV10", "program": "our DFT code", "energy_above_hull_meV_per_atom": 0, "magnetic_order": "none"}, "notes_on_the_results": {"notes": ["Charges from +1 to −1 were calculated, in a supercell of 48 atoms whose images lie 11.0 Å apart. There, at one mean-value k-point, away from Γ, VASP relaxed six defect structures with PBEsol, and then, with r²SCAN+rVV10, the best at each charge that the defect held. A relaxation stops, often at its first step in the second functional, once it is predicted to gain under 4 meV more in the first or 8 meV in the second, and that gain is counted. One that runs out of steps may have up to 50 meV left. The size correction (after Kumagai and Oba) uses a static permittivity of 10.3 to 14.1 by axis, from our DFT code's perturbation theory with r²SCAN. That functional gives this crystal a direct gap of only 0.42 eV, so the permittivity is a rough one, from a coarse k-mesh that avoids the points of high symmetry.", "VASP then ran HSE06 on two of the defect's structures and on the perfect cell, with the atoms held. Those are the states that were stable in r²SCAN or might become so, and the hybrid hasn't tested any other charge. The valence-band top is the perfect cell's highest level, moved by r²SCAN's step from its k-point to the true top, and the gap of 0.9 eV is HSE06's by our DFT code.", "As the Fermi level rises through the gap, the defect's charge goes from 0 to −1. (0/−1) is shallow: no deeper state of its hole was found, and a hydrogen-like model with a calculated band mass of 0.37 free-electron masses binds it by roughly 0.036 eV. No positive state was found to be stable in the gap.", "Counting from the valence-band top, the study from r²SCAN+rVV10's energies, in the same gap, has (0/−1) shallow, about 0.036 eV from the valence-band top by a hydrogen-like model.", "At a charge of −1, it has 8 Se at 3.40 to 3.47 Å, 4 Ag at 3.77 to 4.00 Å and 2 Ge at 4.12 Å, where Ba had 8 Se at 3.39 Å, 4 Ag at 3.94 Å and 2 Ge at 4.11 Å.", "In HSE06 some of the charge is in a band at a charge of 0, so that state is left out.", "These further numbers aren't settled. A state at a charge of 0 isn't counted, since some of the charge is in a band. If it is counted, then by HSE06's own states, at 0 and −1, (0/−1) lies 0.19 eV inside the valence band. The energy of so spread a hole depends on the cell. At its one k-point, the perfect crystal's highest filled level lies 0.42 eV below the valence-band top, and the hole gains up to 0.10 eV by exchange with itself."]}, "run_times": {"this_property": ["Our DFT code, r²SCAN single point, 2 runs (8 atoms): 8 s (4×4×4 k-mesh) and 15 s (192 k-points) on 4 vCPUs (AMD EPYC).", "Our DFT code, r²SCAN single point with band energies, 3 runs (8 atoms): from 12 s (108 k-points, bands at 4 k-points) to 30 s (108 k-points, bands at 95 k-points) on 4 vCPUs (AMD EPYC), summing to 55 s.", "Our DFT code, HSE06 single point with band energies (8 atoms, 4×4×4 k-mesh, bands at 1 k-point): 70 s on 16 vCPUs (AMD EPYC).", "Our DFT code, HSE06 single point (8 atoms, 4×4×4 k-mesh): 31 s on 16 vCPUs (AMD EPYC).", "Our DFT code, r²SCAN DFPT permittivity and Born charges with their ground state (8 atoms, 45 k-points): 7.3 min on 4 vCPUs (AMD EPYC).", "Our DFT code, r²SCAN DFPT Γ-point phonons with their ground state (8 atoms, 45 k-points): 8.6 min on 16 vCPUs (AMD EPYC).", "pydefect, finite-size charge corrections, 6 runs: 2 to 3 s each on 4 vCPUs, summing to 13 s.", "Its runs, timed or not, include those on the perfect crystal, and the semilocal search for the defect's structures."]}}